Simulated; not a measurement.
{"formula": "W3MoSe8", "space_group": "P-6m2", "property": "point defect", "of": {"defect": "Se vacancy", "site": ["Se", "2h", "1/3", "2/3", 0.4369]}, "method": {"name": "HSE06 supercell at one k-point, with the atoms held where r²SCAN+rVV10 left them after a search in PBEsol, and corrected for its size", "program": "VASP 6.6.1, with our DFT code for the band gap and the permittivities, and pydefect 0.10.1 for the correction", "known_error": "Seven anion vacancies' levels were 0.5 eV from measured ones on average."}, "caution": "Some of these results are doubtful; see the notes after them.", "structure": {"cell": {"a": 3.301, "c": 26.271}, "sites": [["W", "1a", 0, 0, 0], ["W", "2h", "1/3", "2/3", 0.2502], ["Mo", "1b", 0, 0, 0.5], ["Se", "2g", 0, 0, 0.1869], ["Se", "2g", 0, 0, 0.3136], ["Se", "2h", "1/3", "2/3", 0.0634], ["Se", "2h", "1/3", "2/3", 0.4369]], "relaxed_in": "r²SCAN+rVV10", "starting_structure": "an ordered model of a disordered alloy, made by putting other elements into a structure from the Materials Project or the Crystallography Open Database and relaxing it with the learned potential PET-OMat"}, "values": {"stable_charges": null, "transition_levels": null}, "ground_state": {"method": "r²SCAN+rVV10", "program": "our DFT code", "energy_above_hull_meV_per_atom": 1, "magnetic_order": "none"}, "notes_on_the_results": {"notes": ["Charges from +2 to −2 were calculated, in a supercell of 108 atoms whose images lie 9.9 Å apart. There, at one mean-value k-point, away from Γ, VASP relaxed eleven defect structures with PBEsol, and then, with r²SCAN+rVV10, the best at each charge that the defect held. A relaxation stops, often at its first step in the second functional, once it is predicted to gain under 4 meV more in the first or 8 meV in the second, and that gain is counted. One that runs out of steps may have up to 50 meV left. The size correction (after Kumagai and Oba) uses a static permittivity taken as 6.5 to 15.0 by axis. In our DFT code's perturbation theory with r²SCAN a polar vibration is too near zero in frequency to fix the permittivity, and that vibration is taken as real and very soft. Of three sites it is on the one that is lowest at a charge of +2, by 0.13 and 0.14 eV in PBEsol. Its other charges were started only there, and on another site its levels may differ. Of the four sites that Se has, only three were calculated.", "VASP then ran HSE06 on three of the defect's structures and on the perfect cell, with the atoms held. Those are the states that were stable in r²SCAN or might become so, and the hybrid hasn't tested any other charge. The valence-band top is the perfect cell's highest level, moved by r²SCAN's step from its k-point to the true top, and the gap of 1.4 eV is HSE06's by our DFT code. These values leave out spin–orbit coupling, which narrows the ground state's gap by 0.07 eV.", "Its levels in HSE06 aren't settled, since not every run finished soundly.", "Counting from the valence-band top, the study from r²SCAN+rVV10's energies, in the same gap, has (0/−1) at 0.89 eV.", "These further numbers aren't settled. By HSE06's own states, at 0 and −1, (0/−1) lies 0.59 eV below the conduction-band bottom.", "The remaining notes are on the crystal's structure and ground state.", "At its size, the gap in r²SCAN+rVV10 is typically 20 to 40% too narrow, by our tests, and can be under half the real one."]}, "run_times": {"this_property": ["Our DFT code, r²SCAN single point, 2 runs (12 atoms): 10 s (49 k-points) and 24 s (242 k-points) on 4 vCPUs (AMD EPYC).", "Our DFT code, r²SCAN single point with band energies, 3 runs (12 atoms): from 12 s (49 k-points, bands at 18 k-points) to 25 s (49 k-points, bands at 47 k-points) on 4 vCPUs (AMD EPYC), summing to 49 s.", "Our DFT code, HSE06 single point with band energies (12 atoms, 64 k-points, bands at 3 k-points): 56 s on 16 vCPUs (AMD EPYC).", "Our DFT code, r²SCAN DFPT Γ-point phonons, permittivity and Born charges with their ground state (12 atoms, 200 k-points, 200-point k-mesh for the density and further k-points of its own for the field's response): 2.0 min on 16 vCPUs (AMD EPYC).", "pydefect, finite-size charge corrections, 12 runs: 2 to 4 s each on 4 vCPUs, summing to 33 s.", "Its runs, timed or not, include those on the perfect crystal, and the semilocal search for the defect's structures."]}}